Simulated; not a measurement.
{"formula": "Mg5HfPt6", "space_group": "Cmmm", "property": "Bader charges", "method": {"name": "r²SCAN, with Bader's analysis of the density", "program": "our DFT code", "known_error": "In our tests on over 100 crystals, our DFT code's and VASP's mean charges of an element differed by 0.01 e in the median, and by about 0.3 e at most, in perchlorates, where our DFT code's match a calculation with all the electrons."}, "notes": ["A Bader charge is not an oxidation state: in a salt it's usually smaller, and in an alloy it also counts how the atoms share the space.", "Our own script averages the atoms' charges, and gives any maximum of the density on a bond between two like atoms of a non-metal or metalloid to those atoms.", "Electrons between the atoms, as in an electride, count as an atom's unless the density has a maximum there.", "The values leave out spin–orbit coupling."], "caution": "The crystal's structure or ground state is in some doubt; see the notes after the results.", "values": {"mean_charges_e": {"Mg": 1.62, "Hf": 1.87, "Pt": -1.66}, "mean_basin_volumes_Å3": {"Mg": 5.2, "Hf": 12.1, "Pt": 25.6}}, "structure": {"cell": {"a": 4.247, "b": 12.647, "c": 7.137}, "sites": [["Mg", "2a", 0, 0, 0], ["Mg", "4i", 0, 0.3355, 0], ["Mg", "4j", 0, 0.3276, 0.5], ["Hf", "2d", 0, 0, 0.5], ["Pt", "4l", 0, 0.5, 0.2558], ["Pt", "8n", 0, 0.1666, 0.2483]], "relaxed_in": "r²SCAN", "starting_structure": "a calculated one from the Alexandria database"}, "ground_state": {"method": "r²SCAN", "program": "our DFT code", "energy_above_hull_meV_per_atom": 7, "magnetic_order": "none"}, "notes_on_the_results": {"notes": ["The remaining notes are on the crystal's structure and ground state.", "The crystal's relaxation began in space group P2/m with 12 atoms in the primitive cell, and ended within 0.03 Å of the higher symmetry of space group Cmmm.", "Started from a learned potential's guess instead, DFT relaxes the crystal into another form, with space group P2/m and 15.96 Å³ per atom, which is 4 meV per atom lower."]}, "run_times": {"this_property": ["Our DFT code, r²SCAN single point with Bader charges (12 atoms, 480 k-points): 12 s on 16 vCPUs (AMD EPYC)."]}}